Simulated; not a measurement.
{"formula": "Rb4SrF6", "space_group": "R-3c", "property": "orbital make-up of the electronic states", "method": {"name": "r²SCAN, with Löwdin's projections of the states", "program": "our DFT code", "known_error": "In our tests on 61 crystals, our DFT code and VASP agreed within 0.05 eV on a centre and 1 point on a share nine times in ten, but another choice of orbitals often changes a share by 10 to 60% of itself, and typically moves a centre by 0.1 eV, or by 0.3 for an early metal's d and 0.7 for a metal's p."}, "notes": ["Our DFT code projects the states on free atoms' orbitals, made orthogonal by Löwdin's method, and our own script averages over energy, so counts and shares are approximate.", "A shell's centre is the mean energy of the middle 80% of its filled states, over all its element's atoms, and its marks are the means around their 10% and 90% points. Its count includes its share of the bonds, so a formally empty shell has one too.", "What a shell has below the lowest energy that is counted, as in the 2s bands of N, O and F, is left out, so its count can be short.", "Energies are from the valence-band top, and states are counted down to −12 eV, or −17 for Rb 4p. A shell may have gaps between its marks, so its centre is a mean and needn't be a level. Weight in a distant band can pull a mark far out, and the centre too.", "The shares of the highest filled and the lowest empty state are means over any states that are degenerate with them. Those within 0.3 eV can differ, since a flatter band nearby can outweigh that state.", "The empty d shell of Sr is projected on for the shares, and not for the counts.", "The d shell of Sr is wide enough to take in part of the neighbours' states, so its weight in the filled states can be too high.", "These states are calculated without spin–orbit coupling, which would split Rb 4p.", "The remaining notes are on the crystal's structure and ground state.", "The gap of a halide in r²SCAN is typically 25 to 35% too narrow, by our tests."], "caution": "Some of these results are doubtful; see the notes after them.", "structure": {"cell": {"a": 10.934, "c": 13.614}, "sites": [["Rb", "6a", 0, 0, 0.25], ["Rb", "18e", 0.3579, 0, 0.25], ["Sr", "6b", 0, 0, 0], ["F", "36f", 0.0266, 0.1881, 0.3966]], "relaxed_in": "r²SCAN", "starting_structure": "a calculated one from the Alexandria database"}, "values": {"filled_shells": {"Rb 4p": {"electrons_per_atom": 6.0, "centre_eV": -7.26, "lower_mark_eV": -7.5, "upper_mark_eV": -7.1}, "F 2p": {"electrons_per_atom": 5.8, "centre_eV": -0.4, "lower_mark_eV": -0.8, "upper_mark_eV": -0.1}}, "shares_within_0.3_eV_of_the_valence_band_top_percent": {"F 2p": 97, "the rest": 3}, "shares_within_0.3_eV_of_the_conduction_band_bottom_percent": {"F 2p": 1, "the rest": 99}, "shares_of_the_highest_filled_state_percent": {"F 2p": 97, "the rest": 3}, "shares_of_the_lowest_empty_state_percent": {"the rest": 100}}, "ground_state": {"method": "r²SCAN", "program": "our DFT code", "energy_above_hull_meV_per_atom": 49, "magnetic_order": "none"}, "notes_on_the_results": {"notes": ["The highest energy at which Rb 4p holds most of the states is −7.02 eV, and the next band begins 6.05 eV above that.", "The rest of the states lies in shells that aren't named, such as most elements' outer s, or in no orbital, as between the atoms. At the conduction-band bottom it is so large that the named shells are a poor description. Most metals' empty p shells aren't projected on, so their neighbours' counts and shares take in part of that weight."]}, "run_times": {"this_property": ["Our DFT code, r²SCAN single point with density of states, 2 runs (22 atoms, 4×4×4 k-mesh, 7×7×7 k-mesh for the density of states): 13 to 18 s each on 16 vCPUs (AMD EPYC).", "Of these, the runs added for the analysis of the shells (methods run: r²SCAN) used 4.8 vCPU-minutes.", "Of these, the runs added for the analysis of the band edges (methods run: r²SCAN) used 3.5 vCPU-minutes.", "A calculation may also rest on runs that weren't added for it."]}}